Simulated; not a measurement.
{"formula": "Ba2NbWO6", "space_group": "Fm-3m", "property": "surface energy and band edges", "of": {"face": "(1 0 0)", "terminations": ["Ba2O2, with NbWO4 at 2.05 Å beneath it as cut", "NbWO4, with Ba2O2 at 2.05 Å beneath it as cut"]}, "method": {"name": "r²SCAN+U (U = 3 eV on W) on a slab", "program": "dft"}, "notes": ["The cut breaks 23.7 Ba–O (2.91 Å), 3.0 Nb–O (2.00 Å) and 3.0 W–O (2.10 Å) bonds per nm², for the two new faces together.", "The slab's two sides differ, so its energy and stress are their means, and any pair of numbers is in the order of the terminations.", "With a U, the d or f electrons at a face may have several states, and no other was sought.", "The slab is bare and stoichiometric. A learned potential (PET-OMat) chose its cut.", "The values leave out spin–orbit coupling.", "The remaining notes are on the crystal's structure and ground state.", "The gap in r²SCAN+U may be too narrow, but a U on Mo or W can also open a gap in a crystal that is really a metal.", "The magnetic orders were compared without spin–orbit coupling, which is strong on W, and can change which is lowest.", "r²SCAN+U can choose the wrong magnetic order, or give one to a crystal that really has none."], "caution": "Some of these results are doubtful; see the notes after them.", "values": {"mean_surface_energy_J_per_m2": null, "ionisation_energy_eV": null, "electron_affinity_eV": null}, "structure": {"cell": {"a": 8.22}, "sites": [["Ba", "8c", 0.25, 0.25, 0.25], ["Nb", "4a", 0, 0, 0], ["W", "4b", 0.5, 0.5, 0.5], ["O", "24e", 0.2435, 0, 0]], "relaxed_in": "r²SCAN+U (U = 3 eV on W)", "starting_structure": "a calculated one from the Alexandria database", "slab": {"atoms": 60, "thickness_A": 24.6, "surface_cell": {"a": 5.82, "b": 5.82, "gamma": 90.0}}}, "ground_state": {"method": "r²SCAN+U", "program": "dft", "energy_above_hull_meV_per_atom": 30, "magnetic_order": "antiferromagnetic"}, "notes_on_the_results": {"notes": ["Those differ slightly, which adds to the error of any difference between the runs, and can by itself fail a check.", "As cut, the slab has an electric field inside, from a polar cut or from charge that passes between its sides, and it wasn't relaxed. Another termination of this face needn't have one. Such a field tilts a slab's levels, and makes its energy depend on its thickness. So its figures are unreliable, and none is given as a value.", "The remaining notes are on the crystal's structure and ground state.", "The lowest calculated mixture of competing phases rests on the fitted energy of W, with which that metal's compounds are usually off by 0.1 eV for each of its atoms, and seldom by over 0.3. Alloys and other metal-rich compounds of W are left out in r²SCAN+U, and one of them might lower the mixture."], "on_the_method": {"known_error": "None applies, since it gives no value."}}, "run_times": {"this_property": ["The learned potential PET-OMat, first guess at the structure, which DFT may not use (20 atoms): 14 s on 4 vCPUs (AMD EPYC).", "The learned potential PET-OMat, screening and relaxations of candidate slabs, 4 runs: from 81 s (at most 96 atoms, 1 face) to 4.1 min (at most 200 atoms, 2 faces) on 16 vCPUs (Intel Xeon), summing to 10 min.", "r²SCAN+U single point, 2 runs (60 atoms, spin-polarised, cell with vacuum): 5.2 min (25 k-points) and 32 min (100 k-points) on 16 vCPUs (Intel Xeon).", "r²SCAN+U single point, 3 runs (20 atoms, spin-polarised): from 25 s (5×5×5 k-mesh) to 48 s (120 k-points) on 4 vCPUs (Intel Xeon), summing to 2.0 min.", "r²SCAN+U single point, 16 runs (spin-polarised): from 28 s (40 atoms, 6 k-points, cell with vacuum) to 19 min (100 atoms, 15 k-points, cell with vacuum) on 16 vCPUs, summing to 82 min.", "r²SCAN+U relaxation in a fixed cell, 10 runs (spin-polarised, cell with vacuum): from 86 s (40 atoms, 12 k-points, 7 steps) to 23 min (100 atoms, 12 k-points, 16 steps) on 16 vCPUs (Intel Xeon), summing to 65 min.", "HSE06 single point with band energies (20 atoms, 32 k-points, bands at 1 k-point, spin-polarised): 31 s on 16 vCPUs (AMD EPYC).", "PBEsol+U single point (20 atoms, 8 k-points, spin-polarised): 7 s on 4 vCPUs (AMD EPYC).", "HSE06 single point, 5 runs (spin-polarised): from 19 s (20 atoms, 32 k-points) to 16 min (60 atoms, 8 k-points, cell with vacuum) on 16 vCPUs, summing to 39 min.", "r²SCAN+U single point with band energies, 2 runs (20 atoms, bands at 1 k-point, spin-polarised): 18 s (32 k-points) and 23 s (64 k-points) on 4 vCPUs (Intel Xeon).", "r²SCAN+U single point with band energies, 2 runs (spin-polarised, cell with vacuum): 5.2 min (60 atoms, 20 k-points, bands at 22 k-points) and 7.3 min (100 atoms, 15 k-points, bands at 18 k-points) on 16 vCPUs (Intel Xeon).", "Together these used 66 vCPU-hours.", "These runs were for 5 cuts of its faces together."]}}